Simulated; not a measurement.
{"formula": "SrHfO3", "space_group": "R-3", "property": "relaxed structure and formation energy", "method": {"name": "r²SCAN", "program": "dft", "known_error": "On oxides and halides in our tests, it missed measured formation enthalpies by 0.07 eV per atom and volumes by 1% on average. Its competing phases and elements may have used any of our builds. Put on one zero, their energies agreed within 0.13 meV per atom in nine of ten, but about one magnetic run in fifty ended in another state."}, "notes": ["A learned potential took the relaxation's first steps, and DFT finished it. No distortion of lower symmetry was looked for, except any that an order of spins or orbitals brings, so the crystal may be unstable against one.", "The values with spin–orbit coupling rest on a further run, with no atom moved. All the others leave it out.", "The hull is built from a list of measured and predicted phases of these elements, in the same method. Most of those were relaxed by a learned potential and then loosely by DFT, which in a few left the potential's cell as it was.", "In our tests the cohesive energies of 22 transition metals missed by 0.4 eV per atom on average, and a compound carries its elements' errors in proportion.", "The formation energy is relative to fcc Sr (ferromagnetic in r²SCAN, unlike the real metal; the moments lower that metal by about 8 meV per Sr atom), hcp Hf and O₂ molecules.", "The gap in r²SCAN is typically 20 to 30% too narrow, by our tests."], "values": {"formation_energy_eV_per_atom": -3.566, "energy_above_hull_meV_per_atom": 86, "cohesive_energy_eV_per_atom": 6.9, "band_gap_eV": 5.22, "gap_is_direct": false, "least_direct_gap_eV": 5.27, "density_g_per_cm3": 7.05, "volume_Å3_per_atom": 14.79, "magnetic_order": "none", "formation_energy_with_spin_orbit_eV_per_atom": -3.564, "band_gap_with_spin_orbit_eV": 5.21, "least_direct_gap_with_spin_orbit_eV": 5.26, "dimensions_of_bonding": 3, "is_polar": false, "nearest_neighbours_Å": {"Hf–O": 2.05, "Sr–O": 2.45}, "neighbours": {"Sr": "6 O (3 at 2.45 and 3 at 2.61 Å) [SrO₆ octahedron, angles 67 to 105°]", "Hf": "6 O (3 at 2.05 and 3 at 2.16 Å) [HfO₆ octahedron, angles 77 to 102°]", "O": "2 Hf at 2.05 and 2.16 Å (103° apart) and 2 Sr at 2.45 and 2.61 Å"}, "shortest_distances_of_other_pairs_Å": {"Hf–Hf": 3.28, "Sr–Hf": 3.4, "Sr–Sr": 3.43}, "lowest_mixture_of_other_formulas": [{"formula": "Sr4Hf3O10", "space_group": "Cmce", "share_of_atoms": 0.773, "formation_energy_eV_per_atom": -3.562, "structure_is_from": "the Materials Project"}, {"formula": "Sr2Hf7O16", "space_group": "R-3", "share_of_atoms": 0.227, "formation_energy_eV_per_atom": -3.738, "structure_is_from": "the Materials Project"}], "energy_above_that_mixture_meV_per_atom": 37}, "measured": ["Measured on SrHfO3 (cubic perovskite, Pm-3m): band gap 6.1 eV.", "Measured on SrHfO3 (Pnma): band gap 6.1 eV (film, spectroscopic ellipsometry).", "Measured on SrHfO3 (perovskite): density 7.74 g/cm³ (from unit-cell volume).", "Measured on SrHfO3 (orthorhombic perovskite, Pnma): density 7.6 g/cm³.", "Measured on SrHfO3 (Pnma): formation enthalpy -1784 kJ/mol (298 K, Kubaschewski's thermochemical tables).", "Measured on SrHfO3 (monoclinic): formation enthalpy -1783.6 kJ/mol, or -3.6972 eV/atom (298 K).", "Measured on SrHfO3 (monoclinic): formation enthalpy -1783.6 kJ/mol (298 K)."], "structure": {"cell": {"a": 5.648, "c": 16.065}, "sites": [["Sr", "6c", 0, 0, 0.134], ["Hf", "6c", 0, 0, 0.3456], ["O", "18f", 0.0153, 0.4059, 0.9264]], "relaxed_in": "r²SCAN", "before_relaxation": {"source": "a calculated one from the Open Quantum Materials Database", "space_group": "R-3", "cell": {"a": 5.642, "c": 15.977}, "sites": [["Sr", "6c", 0, 0, 0.1334], ["Hf", "6c", 0, 0, 0.3455], ["O", "18f", 0.0154, 0.4055, 0.9261]]}}, "notes_on_the_results": {"notes": ["Through its 6 O, Sr shares a face with 1 Hf, edges with 3 Sr, and corners with 9 Hf. Through its 6 O, Hf shares a face with 1 Sr, edges with 3 Hf, and corners with 9 Sr.", "The crystal lies 86 meV per atom above another structure of this formula, one from the Materials Project in space group Pnma. That structure has a formation energy of −3.652 eV per atom and 13.6 Å³ per atom, and is listed with 20 atoms in its primitive cell. On its own mesh of k-points, that structure's gap is 4.8 eV in r²SCAN. The Materials Project or the COD lists a sample in that space group.", "No moments survive from a start with parallel spins.", "The band gap is indirect, from a point near k = (0, 0.4, 0.63) to Γ. The least direct gap lies at Γ. Here k is in the reciprocal axes of the conventional cell."]}, "run_times": {"relaxation_and_ground_state": ["The learned potential PET-MAD, first guess at the structure, which DFT may not use (10 atoms): 12 s on 4 vCPUs (AMD EPYC).", "r²SCAN single point, 3 runs (10 atoms): from 4 s (50 k-points) to 9 s (320 k-points) on 4 vCPUs (AMD EPYC), summing to 19 s.", "r²SCAN relaxation (10 atoms, 4×4×4 k-mesh, 4 steps): 7 s on 4 vCPUs (AMD EPYC).", "r²SCAN single point with band energies, 3 runs (10 atoms, 4×4×4 k-mesh): from 5 s (bands at 22 k-points) to 9 s (bands at 89 k-points) on 4 vCPUs (AMD EPYC), summing to 20 s.", "r²SCAN+SOC single point with band energies (10 atoms, 50 k-points, bands at 9 k-points): 9 s on 4 vCPUs (AMD EPYC).", "Together these used 4.5 vCPU-minutes."]}}